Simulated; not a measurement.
{"formula": "SmAsO4", "space_group": "I4_1/a", "property": "effective masses", "method": {"name": "r²SCAN without spin–orbit coupling or phonons, as the bare bands' conductivity masses, averaged over each edge's carriers at 300 K", "program": "Our DFT code and BoltzTraP2 26.3.1"}, "notes": ["A carrier's mass is the harmonic mean over directions.", "The distance to the next band is the least at one k-point, among the states within 0.1 eV of the edge.", "Real 4f levels, which are left out, can lie within the gap, and then take the place of a band edge.", "The remaining notes are on the crystal's structure and ground state.", "Sm is calculated as trivalent, with its 4f electrons held in the core, so their moment and levels are left out. Its PAW file is pslibrary's, regenerated with an added f projector that was set by agreement with VASP.", "Sm's empty 4f level may really lie below the conduction band, and narrow the gap.", "The gap in r²SCAN is usually too narrow, unless a real 4f level lies inside it."], "caution": "Some of these results are doubtful; see the notes after them.", "structure": {"origin_choice": 2, "cell": {"a": 5.071, "c": 11.456}, "sites": [["Sm", "4a", 0, 0.25, 0.125], ["As", "4b", 0, 0.25, 0.625], ["O", "16f", 0.1395, 0.0023, 0.703]], "relaxed_in": "r²SCAN", "starting_structure": "a calculated one from the Materials Project"}, "values": {"electron_mass_mₑ": 0.53, "electron_masses_by_direction_mₑ": {"in the ab plane": 0.51, "along c": 0.58}, "electron_density_of_states_mass_mₑ": 0.53, "effective_density_of_conduction_states_at_300_K_per_cm3": 9.7e+18, "conduction_bottom_at": "Γ", "distance_to_the_next_conduction_band_eV": 1.13, "hole_mass_mₑ": 4.3, "hole_masses_by_direction_mₑ": {"in the ab plane": 3.6, "along c": 6.9}, "hole_density_of_states_mass_mₑ": 8.3, "effective_density_of_valence_states_at_300_K_per_cm3": 6e+20, "valence_top_at": "Γ", "distance_to_the_next_valence_band_eV": 0.0}, "ground_state": {"method": "r²SCAN", "program": "our DFT code", "energy_above_hull_meV_per_atom": 0, "magnetic_order_without_4f_moments": "none"}, "notes_on_the_results": {"notes": ["Two bands meet at the valence top, to within 5 meV."], "on_the_method": {"known_error": "We have no test on bands as narrow as its holes', whose masses depend strongly on the functional, and whose real carriers often hop as small polarons."}}, "run_times": {"this_property": ["Our DFT code, r²SCAN single point with band energies (12 atoms, 75 k-points, bands at 67 k-points): 15 s on 4 vCPUs (AMD EPYC).", "Our DFT code, r²SCAN single point with band energies, 4 runs (12 atoms, 75 k-points): from 9 s (bands at 259 k-points) to 11 s (bands at 320 k-points) on 16 vCPUs (AMD EPYC), summing to 40 s.", "BoltzTraP2, band interpolation and Boltzmann transport (12 atoms, 5 bands, 582 irreducible k-points): 10 s on 4 vCPUs (AMD EPYC).", "Together these used 12 vCPU-minutes."]}}